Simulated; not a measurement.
{"formula": "IrAsSe", "space_group": "Pbca", "property": "orbital make-up of the electronic states", "method": {"name": "r²SCAN, with Löwdin's projections of the states", "program": "our DFT code", "known_error": "In our tests on 61 crystals, our DFT code and VASP agreed within 0.05 eV on a centre and 1 point on a share nine times in ten, but another choice of orbitals often changes a share by 10 to 60% of itself, and typically moves a centre by 0.1 eV, or by 0.3 for an early metal's d and 0.7 for a metal's p."}, "notes": ["Our DFT code projects the states on free atoms' orbitals, made orthogonal by Löwdin's method, and our own script averages over energy, so counts and shares are approximate.", "A shell's centre is the mean energy of the middle 80% of its filled states, over all its element's atoms, and its marks are the means around their 10% and 90% points. Its count includes its share of the bonds, so a formally empty shell has one too.", "Energies are from the valence-band top, and states are counted down to −12 eV, or −17 for As 4s, As 4p and Se 4p. A shell may have gaps between its marks, so its centre is a mean and needn't be a level. Weight in a distant band can pull a mark far out, and the centre too.", "The shares of the highest filled and the lowest empty state are means over any states that are degenerate with them. Those within 0.3 eV can differ, since a flatter band nearby can outweigh that state.", "The rest of the states lies in shells that aren't named, such as most elements' outer s, or in no orbital, as between the atoms. Most metals' empty p shells aren't projected on, so their neighbours' counts and shares take in part of that weight.", "These states are calculated without spin–orbit coupling, which would split Ir 5d and Se 4p.", "The remaining notes are on the crystal's structure and ground state.", "The gap in r²SCAN is typically 20 to 30% too narrow, by our tests."], "values": {"filled_shells": {"Ir 5d": {"electrons_per_atom": 7.9, "centre_eV": -2.72, "lower_mark_eV": -5.5, "upper_mark_eV": -1.0}, "As 4s": {"electrons_per_atom": 1.7, "centre_eV": -11.08, "lower_mark_eV": -13.6, "upper_mark_eV": -6.5}, "As 4p": {"electrons_per_atom": 3.3, "centre_eV": -3.78, "lower_mark_eV": -7.5, "upper_mark_eV": -0.9}, "Se 4p": {"electrons_per_atom": 4.3, "centre_eV": -4.05, "lower_mark_eV": -6.8, "upper_mark_eV": -1.0}}, "shares_within_0.3_eV_of_the_valence_band_top_percent": {"Ir 5d": 35, "Se 4p": 31, "As 4p": 26, "As 4s": 1, "the rest": 6}, "shares_within_0.3_eV_of_the_conduction_band_bottom_percent": {"Ir 5d": 48, "Se 4p": 17, "As 4p": 13, "As 4s": 10, "the rest": 12}, "shares_of_the_highest_filled_state_percent": {"Se 4p": 40, "As 4p": 30, "Ir 5d": 23, "As 4s": 1, "the rest": 7}, "shares_of_the_lowest_empty_state_percent": {"Ir 5d": 59, "As 4s": 13, "Se 4p": 9, "As 4p": 5, "the rest": 15}}, "structure": {"cell": {"a": 5.978, "b": 6.054, "c": 12.02}, "sites": [["Ir", "8c", 0.0066, 0.1816, 0.1251], ["As", "8c", 0.1251, 0.6849, 0.5672], ["Se", "8c", 0.1177, 0.0726, 0.3212]], "relaxed_in": "r²SCAN", "starting_structure": "a guess, made by putting other elements into another crystal's structure, and relaxing or resizing it with learned potentials"}, "ground_state": {"method": "r²SCAN", "program": "our DFT code", "energy_above_hull_meV_per_atom": 25, "magnetic_order": "none"}, "notes_on_the_results": {"notes": ["The remaining notes are on the crystal's structure and ground state.", "The crystal lies 25 meV per atom above another structure of this formula, one from OQMD in space group Pca2_1."]}, "run_times": {"this_property": ["Our DFT code, r²SCAN single point with density of states (24 atoms, 60 k-points, 450-point k-mesh for the density of states): 78 s on 16 vCPUs (Intel Xeon)."]}}